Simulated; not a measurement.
{"formula": "La2CoP", "space_group": "Amm2", "property": "orbital make-up of the electronic states", "method": {"name": "r²SCAN, with Löwdin's projections of the states", "program": "our DFT code", "known_error": "In our tests on 61 crystals, our DFT code and VASP agreed within 0.05 eV on a centre and 1 point on a share nine times in ten, but another choice of orbitals often changes a share by 10 to 60% of itself, and typically moves a centre by 0.1 eV, or by 0.3 for an early metal's d and 0.7 for a metal's p."}, "notes": ["Our DFT code projects the states on free atoms' orbitals, made orthogonal by Löwdin's method, and our own script averages over energy, so counts and shares are approximate.", "A shell's centre is the mean energy of the middle 80% of its filled states, over all its element's atoms, and its marks are the means around their 10% and 90% points. Its count includes its share of the bonds, so a formally empty shell has one too.", "Energies are from the Fermi level, and states are counted down to −12 eV, or −17 for La 5d and P 3p. A shell may have gaps between its marks, so its centre is a mean and needn't be a level. Weight in a distant band can pull a mark far out, and the centre too.", "Densities of states are of both spins, and are converged to about 5%, except beside narrow peaks and in dips. Those at the Fermi level are averaged over about 0.1 eV, so beside a steep edge they take in its tail.", "The rest of the states lies in shells that aren't named, such as most elements' outer s, or in no orbital, as between the atoms. Most metals' empty p shells aren't projected on, so their neighbours' counts and shares take in part of that weight.", "The d shell of La is wide enough to take in part of the neighbours' states, so its weight in the filled states and at the Fermi level can be too high.", "The f shell of La is empty in the free atom, so its count is mixed in from other states, and its weight in the filled states and at the Fermi level depends much on the projection.", "The remaining notes are on the crystal's structure and ground state.", "r²SCAN puts the magnetic metals Cr, Fe and Co too low in energy beside many of their compounds, so one that has been made can seem unstable, most of all where that element is among its competing phases.", "r²SCAN can give a metal moments that are too large, or that the real one lacks, and can choose the wrong order."], "values": {"filled_shells": {"La 5d": {"electrons_per_atom": 2.2, "centre_eV": -2.12, "lower_mark_eV": null, "upper_mark_eV": -0.4}, "La 4f": {"electrons_per_atom": 0.2, "centre_eV": -1.65, "lower_mark_eV": -4.2, "upper_mark_eV": -0.3}, "Co 3d": {"electrons_per_atom": 7.8, "centre_eV": -2.08, "lower_mark_eV": -3.4, "upper_mark_eV": -0.9}, "P 3p": {"electrons_per_atom": 3.8, "centre_eV": -3.26, "lower_mark_eV": -4.5, "upper_mark_eV": -1.3}}, "states_at_the_fermi_level_per_eV_per_atom": 0.47, "mean_states_per_eV_per_atom_in_ranges_from_the_fermi_level": {"−1.5 to 0 eV": 0.89, "−0.3 to 0 eV": 0.54, "0 to 0.3 eV": 0.81, "0 to 1.5 eV": 1.02}, "shares_at_the_fermi_level_percent": {"La 5d": 54, "Co 3d": 22, "La 4f": 7, "P 3p": 3, "the rest": 14}, "states_at_the_fermi_level_per_eV_per_atom_of_its_element": {"La 5d": 0.51, "La 4f": 0.062, "Co 3d": 0.41, "P 3p": 0.062}}, "structure": {"cell": {"a": 4.1, "b": 4.193, "c": 11.263}, "sites": [["La", "2a", 0, 0, 0], ["La", "2b", 0.5, 0, 0.2749], ["Co", "2a", 0, 0, 0.6996], ["P", "2b", 0.5, 0, 0.5717]], "relaxed_in": "r²SCAN", "starting_structure": "a calculated one from the Alexandria database"}, "ground_state": {"method": "r²SCAN", "program": "our DFT code", "energy_above_hull_meV_per_atom": 154, "magnetic_order": "ferrimagnetic"}, "notes_on_the_results": {"notes": ["Part of La 5d lies far down, among the s bands, which pull its lower mark down to −6.1 eV, so that isn't given as a value.", "Within 1.5 eV of the Fermi level the density of states, per eV and atom and averaged over about 0.1 eV, is highest (1.38) at +1.05 eV. Within 1.5 eV of the Fermi level it is lowest (0.47) at −0.05 eV."]}, "run_times": {"this_property": ["Our DFT code, r²SCAN single point with density of states (4 atoms, 9×9×9 k-mesh, 4,624-point k-mesh for the density of states, spin-polarised): 47 s on 16 vCPUs (AMD EPYC)."]}}